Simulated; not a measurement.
{"formula": "Be3Mn4Ge3O12Se", "space_group": "P-43n", "property": "relaxed structure and formation energy", "method": {"name": "r²SCAN+U (U = 1.7 eV on Mn)", "program": "dft", "known_error": "On oxides and halides with a U in our tests, it missed measured formation enthalpies by 0.03 eV per atom and volumes by 1% on average. Its competing phases and elements may have used any of our builds. Put on one zero, their energies agreed within 0.13 meV per atom in nine of ten, but about one magnetic run in fifty ended in another state."}, "notes": ["A learned potential took the relaxation's first steps, and DFT finished it. No distortion of lower symmetry was looked for, except any that an order of spins or orbitals brings, so the crystal may be unstable against one.", "The hull is built from a list of measured and predicted phases of these elements, in the same method. Most of those were relaxed by a learned potential and then loosely by DFT, which in a few left the potential's cell as it was.", "The energies of the metals with a U, and of O₂, F₂ and Cl₂, each have a shift that is fitted to measured formation enthalpies.", "Our list of phases has no other structure of this formula, so none was compared.", "In our tests on oxides, the gap in r²SCAN with a U missed measured ones by 0.5 eV on average, and was about as often too wide as too narrow.", "r²SCAN+U can choose the wrong magnetic order, or give one to a crystal that really has none."], "values": {"formation_energy_eV_per_atom": -2.195, "energy_above_hull_meV_per_atom": 0, "band_gap_eV": 3.06, "gap_is_direct": false, "least_direct_gap_eV": 3.1, "density_g_per_cm3": 3.96, "volume_Å3_per_atom": 13.43, "magnetic_order": "antiferromagnetic", "kind_of_order_is_decided_in_this_method": true, "net_moment_μB_per_formula_unit": 0.0, "dimensions_of_bonding": 3, "is_polar": false, "nearest_neighbours_Å": {"Be–O": 1.64, "Ge–O": 1.75, "Mn–O": 2.06, "Mn–Se": 2.56}, "neighbours": {"Be": "4 O at 1.64 Å [BeO₄ tetrahedron, angles 107 to 115°]", "Mn": "3 O at 2.06 Å and 1 Se at 2.56 Å [MnO₃Se tetrahedron, angles 104 to 114°]", "Ge": "4 O at 1.75 Å [GeO₄ tetrahedron]", "O": "1 Be at 1.64 Å, 1 Ge at 1.75 Å and 1 Mn at 2.06 Å", "Se": "4 Mn at 2.56 Å"}, "shortest_distances_of_other_pairs_Å": {"Be–Ge": 3.01, "Be–Mn": 3.21, "Mn–Ge": 3.21}, "lowest_mixture_of_other_formulas": [{"formula": "MnGeO3", "space_group": "R-3", "share_of_atoms": 0.652, "formation_energy_eV_per_atom": -1.996, "structure_is_from": "the Materials Project"}, {"formula": "BeO", "space_group": "P6_3mc", "share_of_atoms": 0.261, "formation_energy_eV_per_atom": -3.052, "structure_is_from": "the Materials Project"}, {"formula": "MnSe", "space_group": "F-43m", "share_of_atoms": 0.087, "formation_energy_eV_per_atom": -0.952, "structure_is_from": "the Materials Project"}], "energy_above_that_mixture_meV_per_atom": -14}, "structure": {"cell": {"a": 8.516}, "sites": [["Be", "6c", 0.25, 0.5, 0], ["Mn", "8e", 0.1738, 0.1738, 0.1738], ["Ge", "6d", 0.25, 0, 0.5], ["O", "24i", 0.0882, 0.3533, 0.6361], ["Se", "2a", 0, 0, 0]], "relaxed_in": "r²SCAN+U (U = 1.7 eV on Mn)", "before_relaxation": {"source": "a calculated one from the Materials Project", "space_group": "P-43n", "cell": {"a": 8.616}, "sites": [["Be", "6c", 0.25, 0.5, 0], ["Mn", "8e", 0.1739, 0.1739, 0.1739], ["Ge", "6d", 0.25, 0, 0.5], ["O", "24i", 0.0876, 0.3528, 0.6361], ["Se", "2a", 0, 0, 0]]}}, "notes_on_the_results": {"notes": ["Through its 4 O, Be shares corners with 4 Mn and 4 Ge. Through its 3 O and 1 Se, Mn shares corners with 3 Be, 3 Mn (Mn–Se–Mn 109°) and 3 Ge. Through its 4 O, Ge shares corners with 4 Be and 4 Mn.", "The formation energy is relative to hcp Be, Mn's fitted energy, diamond Ge, O₂'s fitted energy and trigonal Se.", "The MnSe in the mixture lies 35 meV per atom below its usual form, which is in space group Fm-3m (COD 1541251).", "The relaxed crystal is itself among the listed phases, one from the Materials Project, and the Materials Project or the COD lists a sample in its space group.", "Occupations of the d shells' natural orbitals, out of 1 for each spin, with U = 1.7 eV on Mn: Mn, majority 1.00 × 3, 0.99 × 2 and minority 0.07 × 3, 0.03 × 2.", "The band gap is indirect, from R to Γ. The least direct gap lies at Γ."]}, "run_times": {"relaxation_and_ground_state": ["The learned potential PET-OMat, first guess at the structure, which DFT may not use (46 atoms): 13 s on 4 vCPUs (AMD EPYC).", "r²SCAN+U single point, 26 runs (spin-polarised): from 13 s (46 atoms, 3×3×3 k-mesh, light settings) to 1.7 min (46 atoms, 54 k-points) on 16 vCPUs (AMD EPYC), summing to 11 min.", "r²SCAN+U single point (46 atoms, 16 k-points, spin-polarised, light settings): 32 s on 4 vCPUs (AMD EPYC).", "r²SCAN+U relaxation (46 atoms, 3×3×3 k-mesh, spin-polarised, 5 steps): 42 s on 16 vCPUs (AMD EPYC).", "r²SCAN+U single point with band energies, 2 runs (46 atoms, 54 k-points, spin-polarised): 85 s (bands at 37 k-points) and 1.8 min (bands at 59 k-points) on 16 vCPUs (AMD EPYC).", "Together these used 4.1 vCPU-hours."]}}